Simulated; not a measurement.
{"formula": "Li2CdNiF6", "space_group": "R3", "property": "refractive index and optical absorption", "method": {"name": "r²SCAN+U by independent particles, moved to HSE06's gap, without excitons, local fields, phonons or spin–orbit coupling", "program": "dft", "known_error": "We have no test on magnets, and in our tests on 54 other crystals with direct gaps over 1.2 eV, it missed the refractive index measured below the gap by 3% on average."}, "notes": ["In a magnet one shift for all transitions is crude, and those within an ion's own shell, which colour many such crystals, are missing.", "The onsets share the error of HSE06's gap. In our tests on 44 magnetic insulators of 3d metals, HSE06 missed the measured gap, mostly an edge of absorption, by 0.7 eV on average, and was usually too wide.", "The remaining notes are on the crystal's structure and ground state.", "In our tests on five chlorides and bromides, the gap in r²SCAN with a U was up to 1.5 eV too narrow. We have tested no fluoride, whose gap may be several eV too narrow.", "r²SCAN+U can choose the wrong magnetic order, or give one to a crystal that really has none."], "caution": "The crystal's structure or ground state is in some doubt; see the notes after the results.", "values": {"refractive_index_at_long_wavelengths": 1.51, "electronic_permittivity": 2.27, "refractive_index_at_589_nm": 1.52, "refractive_index_at_589_nm_by_polarisation": {"across c": 1.52, "along c": 1.51}, "birefringence_at_long_wavelengths": 0.006, "birefringence_at_589_nm": 0.007, "abbe_number": 71, "onset_of_direct_absorption_at_1_per_μm_eV": 6.31, "onset_above_band_gap_eV": 0.78, "onset_of_direct_absorption_at_10_per_μm_eV": 7.43, "direct_absorption_at_589_nm_per_μm": 0, "efficiency_of_an_ideal_solar_cell_0.5_μm_thick_by_direct_absorption_percent": 0.0}, "structure": {"cell": {"a": 5.194, "c": 14.133}, "sites": [["Li", "3a", 0, 0, 0], ["Li", "3a", 0, 0, 0.4888], ["Cd", "3a", 0, 0, 0.2086], ["Ni", "3a", 0, 0, 0.6974], ["F", "9b", 0.0088, 0.3447, 0.7657], ["F", "9b", 0.0194, 0.6279, 0.2721]], "relaxed_in": "r²SCAN+U (U = 2.4 eV on Ni)", "starting_structure": "a calculated one from the Alexandria database"}, "ground_state": {"method": "r²SCAN+U", "program": "dft", "energy_above_hull_meV_per_atom": 37, "magnetic_order": "ferromagnetic", "kind_of_order_is_decided_in_this_method": false}, "notes_on_the_results": {"notes": ["Every transition is moved up by 1.03 eV, which makes the least direct gap 5.64 eV, as in HSE06. The band gap in HSE06 is 5.53 eV, and without a phonon or the flip of a spin nothing is absorbed between the two.", "The transition across r²SCAN+U's least direct gap, at Γ, is forbidden or nearly so: its Kane energy 2|p|²/m is under 0.01 eV. The first transition at that point whose mean Kane energy is 1 eV or more lies 1.45 eV higher.", "Direct absorption that is under 1 per μm, but can still matter in a thick piece, begins at the least direct gap of 5.64 eV.", "The polarisations' onsets lie close together: their spread, from where one reaches 1 per μm to where all do, is 0.05 eV.", "Up to 13 eV, the mean ε₂, smoothed by 0.1 eV, has peaks of 1.5 at 8.8 eV and 1.4 at 12.0 eV.", "The remaining notes are on the crystal's structure and ground state.", "The magnetic order is undecided, since the lowest states are too close to rank with confidence.", "The gap depends on the order: in r²SCAN+U and on the same k-points, another state, with opposed spins and no net moment, has a gap that is 0.06 eV wider."]}, "run_times": {"this_property": ["HSE06 single point with band energies (10 atoms, 4×4×4 k-mesh, bands at 1 k-point, spin-polarised): 35 s on 16 vCPUs (Intel Xeon).", "r²SCAN+U single point with independent-particle optics (10 atoms, 392 k-points, 76 bands, k·p interpolation between the k-points, spin-polarised): 63 s on 16 vCPUs (Intel Xeon).", "r²SCAN+U single point with independent-particle optics (10 atoms, 392 k-points, 1 k-point for the optics, 23 empty bands, spin-polarised): 35 s on 16 vCPUs (Intel Xeon).", "Together these used 35 vCPU-minutes."]}}